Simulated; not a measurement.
{"formula": "In2S3", "space_group": "I4_1/amd", "property": "Seebeck coefficient against doping and temperature", "of": {"carriers": "electrons"}, "method": {"name": "Boltzmann equation at a constant relaxation time, on r²SCAN's bands with spin–orbit coupling", "program": "The DFT code and BoltzTraP2 26.3.1", "known_error": "In our only tests with gaps over 1 eV in r²SCAN, on three oxides and TiCoSb, whose gaps reach 2.2 eV, it fell short of all 14 measured coefficients, typically by a third. Our checks add no k-points between the lines that a note describes, so a value can occasionally be off by several times what they show, above all where many bands cross near an edge, as in a supercell."}, "notes": ["Each mass is that of one parabolic band with as many electrons and the same conductivity or Seebeck coefficient.", "The values without an axis are for grains of all orientations side by side.", "While one sign of carrier conducts, the coefficient depends on how the relaxation time changes with energy, and not on its length. The second set of values has scattering in proportion to the density of states, which in doped crystals missed measurements by more, nearly always falling short, and sometimes had the wrong sign.", "Doping only moves the Fermi level in the static crystal's bands, which is crude at 10²¹ per cm³. Phonon drag and polarons are left out, and whether the crystal can be so doped or so heated isn't calculated.", "The remaining notes are on the crystal's structure and ground state.", "The gap in r²SCAN is typically 20 to 30% too narrow, by our tests."], "caution": "Some of these results are doubtful; see the notes after them.", "structure": {"origin_choice": 2, "cell": {"a": 7.678, "c": 32.653}, "sites": [["In", "8c", 0, 0, 0], ["In", "8e", 0, 0.25, 0.2045], ["In", "16h", 0, 0.018, 0.6679], ["S", "16h", 0, 0.0066, 0.7493], ["S", "16h", 0, 0.0118, 0.0778], ["S", "16h", 0, 0.0217, 0.4129]], "relaxed_in": "r²SCAN", "starting_structure": "a measured one from the Crystallography Open Database"}, "values": {"net_doping_per_cm3": [1e+18, 1e+19, 1e+20, 1e+21], "seebeck_coefficient_microvolt_per_K": {"300 K": [-283, -113, -31, null], "600 K": [-374, -188, -61, null], "900 K": [-431, -240, -94, null]}, "seebeck_coefficient_with_scattering_by_density_of_states_microvolt_per_K": {"300 K": [-235, -75, -7, null], "600 K": [-319, -136, -15, null], "900 K": [-369, -179, -28, null]}, "seebeck_coefficient_by_axis_microvolt_per_K": {"a": {"300 K": [-283, -114, -32, null], "600 K": [-376, -189, -65, null], "900 K": [-435, -244, -102, null]}, "c": {"300 K": [-282, -112, -28, null], "600 K": [-371, -184, -49, null], "900 K": [-423, -231, -71, null]}}, "conductivity_over_relaxation_time_1e18_per_ohm_m_s": {"300 K": [0.14, 1.3, 9.7, null], "600 K": [0.13, 1.2, 9.4, null], "900 K": [0.12, 1.1, 8.8, null]}, "conductivity_over_relaxation_time_by_axis_1e18_per_ohm_m_s": {"a": {"300 K": [0.15, 1.4, 10, null], "600 K": [0.13, 1.3, 10, null], "900 K": [0.12, 1.2, 9.7, null]}, "c": {"300 K": [0.13, 1.2, 8.1, null], "600 K": [0.12, 1.1, 7.7, null], "900 K": [0.1, 0.99, 6.9, null]}}, "undoped_seebeck_coefficient_microvolt_per_K": {"900 K": -665}, "undoped_seebeck_coefficient_with_scattering_by_density_of_states_microvolt_per_K": {"900 K": -736}, "undoped_seebeck_coefficient_by_axis_microvolt_per_K": {"a": {"900 K": -621}, "c": {"900 K": -780}}, "undoped_conductivity_over_relaxation_time_1e18_per_ohm_m_s": {"900 K": 0.0017}, "undoped_conductivity_over_relaxation_time_by_axis_1e18_per_ohm_m_s": {"a": {"900 K": 0.0019}, "c": {"900 K": 0.0014}}, "undoped_carriers_of_each_sign_per_cm3": {"900 K": 1.4e+16}, "fermi_level_above_the_conduction_band_bottom_eV": {"300 K": [-0.01, 0.08, 0.33, null], "600 K": [-0.09, 0.05, 0.32, null], "900 K": [-0.2, 0.0, 0.3, null]}, "conductivity_mass_in_electron_masses": {"300 K": [0.2, 0.21, 0.29, null], "600 K": [0.22, 0.23, 0.3, null], "900 K": [0.24, 0.25, 0.32, null]}, "seebeck_mass_in_electron_masses": {"300 K": [0.19, 0.19, 0.22, null], "600 K": [0.2, 0.2, 0.22, null], "900 K": [0.21, 0.21, 0.24, null]}, "highest_power_factor_over_relaxation_time_1e10_W_per_m_K2_s": {"300 K": 1.7, "600 K": 4.6, "900 K": 8.9}, "doping_at_that_power_factor_per_cm3": {"300 K": 7e+18, "600 K": 2e+19, "900 K": 3e+20}, "seebeck_coefficient_at_that_power_factor_microvolt_per_K": {"300 K": -137, "600 K": -140, "900 K": -71}, "with_a_coefficient_of_at_least_100_microvolt_per_K": {"highest_power_factor_over_relaxation_time_1e10_W_per_m_K2_s": {"900 K": 8.2}, "doping_at_that_power_factor_per_cm3": {"900 K": 4e+19}, "seebeck_coefficient_at_that_power_factor_microvolt_per_K": {"900 K": -139}}, "gap_of_these_bands_eV": 1.4}, "ground_state": {"method": "r²SCAN", "program": "dft", "energy_above_hull_meV_per_atom": 0, "magnetic_order": "none"}, "notes_on_the_results": {"notes": ["The bands have a gap of 1.40 eV, against a gap of 1.40 eV without spin–orbit coupling.", "The sums count the calculated bands' states within 1.2 eV of the band edges, with BoltzTraP2's limit on the Fermi function's argument (fd._FD_XMAX) set to 60. For the second set, our script finds the mean squared velocity at each energy in bins of 0.005 meV, on up to eight randomly shifted k-meshes.", "BoltzTraP2 interpolated the bands from 105 k-points that symmetry leaves distinct, and misses further points near the edges by about 4 meV. The crystal's lattice planes lie up to 16.3 Å apart, so each k-point near a band edge was put on a line of 12 across the zone, at right angles to those planes. As a check, the sums were repeated with lines of half as many, and with a Fourier series that is smoother from one line to the next, each time with other random shifts. That changes the given tables of Seebeck coefficients and conductivities by 4% or less, with a coefficient's size taken as at least 86 μV/K and at most 500.", "The undoped values hang on the gap, and the coefficient above all on the assumption that electrons and holes have the same relaxation time. At 900 K they hold only for a perfect crystal, since a real one's defects can outnumber so few carriers. At 300 and 600 K so few carriers cross the gap that they aren't given.", "A null Seebeck coefficient at one doping is where the Fermi level would lie over 0.5 eV beyond the gap, which wasn't calculated.", "The highest power factor is sought among the dopings of 10¹⁷ to 10²¹ per cm³ that give the coefficient the carriers' own sign, and leave the Fermi level within 0.5 eV of the gap. At 900 K it is still rising at one of those limits. At 900 K its coefficient is under 100 μV/K in size, so the carriers' own conduction of heat would leave a poor thermoelectric."]}, "run_times": {"this_property": ["r²SCAN+SOC single point with band energies, 3 runs (40 atoms, 9 k-points): from 24 s (bands at 7 k-points) to 2.5 min (bands at 58 k-points) on 16 vCPUs (AMD EPYC), summing to 3.7 min.", "r²SCAN+SOC single point with band energies (40 atoms, 9 k-points, bands at 62 k-points): 5.8 min on 16 vCPUs (Intel Xeon).", "BoltzTraP2, band interpolation and Boltzmann transport, 3 runs (40 atoms, 31 bands): from 21 s (61 irreducible k-points) to 24 s (105 irreducible k-points) on 4 vCPUs (AMD EPYC), summing to 67 s.", "Together these used 2.6 vCPU-hours."]}}